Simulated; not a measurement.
{"formula": "TlMnP3O9", "space_group": "Pnma", "property": "magnetic ground state among collinear orders", "method": {"name": "r²SCAN+U (U = 1.7 eV on Mn)", "program": "dft", "known_error": "On oxides and halides with a U in our tests, it told rightly whether a magnet has a net moment or is an antiferromagnet in 158 of 184, missed measured ordered moments by 0.3 μB on average, and gave an order to 10 of 11 that really have none. Its competing phases and elements may have used any of our builds. Put on one zero, their energies agreed within 0.13 meV per atom in nine of ten, but about one magnetic run in fifty ended in another state."}, "notes": ["The moments are spins alone, and a site's is that within a sphere whose radius is about 0.4 of its atom's shortest bond.", "The values with spin–orbit coupling rest on a further run, with no atom moved and the spins started along c. All the others leave it out.", "In our tests on oxides of divalent Mn or Ni, the gap in r²SCAN with a U was mostly too narrow, by up to 1.8 eV.", "With spin–orbit coupling a gap in r²SCAN+U is usually too narrow, so it needn't be nearer the real one than the gap without."], "caution": "Some of these results are doubtful; see the notes after them.", "structure": {"cell": {"a": 9.478, "b": 7.361, "c": 12.226}, "sites": [["Tl", "4c", 0.0896, 0.25, 0.0777], ["Mn", "4c", 0.4861, 0.25, 0.7176], ["P", "4c", 0.205, 0.25, 0.5447], ["P", "8d", 0.2466, 0.0472, 0.3493], ["O", "4c", 0.1031, 0.25, 0.6353], ["O", "4c", 0.2896, 0.25, 0.3117], ["O", "4c", 0.3607, 0.25, 0.5657], ["O", "8d", 0.118, 0.051, 0.8698], ["O", "8d", 0.143, 0.5265, 0.2703], ["O", "8d", 0.169, 0.0819, 0.4643]], "relaxed_in": "r²SCAN+U (U = 1.7 eV on Mn)", "starting_structure": "a calculated one from the Materials Project"}, "values": {"magnetic_order": "antiferromagnetic", "kind_of_order_is_decided_in_this_method": false, "net_moment_μB_per_formula_unit": 0.0, "site_moments_μB": {"Mn": [4.26, -4.26]}, "with_spin_orbit": {"sizes_of_spin_moments_μB": {"Mn": 4.26}}, "without_it_on_the_same_k_points": {"sizes_of_spin_moments_μB": {"Mn": 4.26}}, "list_of_orders": [{"order": "the ground state's order (spins opposed in all of the Mn–Mn pairs at 4.80 Å, none at 6.47 Å and none at 7.36 Å)", "energy_meV_per_magnetic_atom": -0.4}, {"order": "spins opposed in all of the Mn–Mn pairs at 4.80 Å, all at 6.47 Å and none at 7.36 Å", "energy_meV_per_magnetic_atom": -0.4}, {"order": "spins opposed in all of the Mn–Mn pairs at 4.80 Å, half at 6.47 Å and all at 7.36 Å", "energy_meV_per_magnetic_atom": -0.3}, {"order": "spins opposed in half of the Mn–Mn pairs at 4.80 Å, none at 6.47 Å and none at 7.36 Å", "energy_meV_per_magnetic_atom": -0.3}, {"order": "parallel spins", "energy_meV_per_magnetic_atom": 0}]}, "ground_state": {"method": "r²SCAN+U", "program": "dft", "energy_above_hull_meV_per_atom": 0}, "notes_on_the_results": {"notes": ["By their coarse meshes of k-points, the list's energies can be several meV off.", "The lowest orders that were compared lie within 1 meV per magnetic atom of each other, so in this method the crystal would order only below about 10 K, if at all, unless other pairs of spins couple more strongly.", "The magnetic order is undecided, since the lowest states are too close to rank with confidence. One of them has a net moment of 2.5 μB per formula unit, and the values are for another. Spins are opposed in all of the Mn–Mn pairs at 4.80 Å and in none at 6.47 Å. The spins form alternating (100) layers, 4.7 Å apart.", "This is the lowest state found from 11 collinear starts. The list's distances and energies, per Mn, are from rougher runs with fewer k-points, on the structure relaxed from parallel spins. With the full k-points, and relaxed only where that promised a gain, this state lies 0.4 meV per Mn below parallel spins. Relaxing this order promised next to no gain, so its structure is the one to which the parallel start relaxed. The list leaves out further states, from −0.2 up.", "The ground state's band edges weren't searched for again with spin–orbit coupling, so its gap with that may be too wide."]}}